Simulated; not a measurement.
{"film": "amorphous InGaZnO₄ (cooled at 3 K/ps)", "defect": "one added F", "series": "Added F atoms in amorphous InGaZnO₄ (cooled at 3 K/ps), from site to site", "method": "Plane-wave PAW DFT in our DFT code, at the one k-point (¼, ¼, ¼) and at the film's own fixed lattice. r²SCAN found the structures, with the middle of a smooth cutoff at 330 eV in the searches and then at 540 eV. HSE06, DD-PBE0 and HISS are single points at those structures, at 510 eV. DD-PBE0 has 1/ε∞ = 0.275 of exact exchange, by the film's calculated ε∞, and HISS is a double range-separated hybrid. An even number of electrons was relaxed without spin, and then tested for a lower magnetic state in r²SCAN, but not in the hybrids. \"HSE06, relaxed\" is no single point, but has each structure converged again in HSE06. At each charge DFT relaxed starting structures about the site. Where a first round of those gave a form of the wanted sort, with an even number of electrons, a learned potential proposed more. The lowest form of that sort was taken, which needn't be the lowest in the cell. Where hops were searched, it then settled, step by step, into any lower minimum that it reaches with its charge kept, either over less than 0.2 eV or, if that minimum is no hop away, by a way no higher than its lowest hop. The film wasn't annealed about it. Only the ion F⁻ was searched, between the film's atoms or in the place of an O that it pushes out. The first starts lay within about 3.5 Å of the chosen O, and were followed wherever they relaxed to. A formation energy has the Fermi level at the same method's conduction edge, counts F from ½F₂ at rest, and has Kumagai and Oba's correction for a charge's images. The edges are from a 2×2×2 mesh through Γ. Electrons that spread over more than a quarter of the atoms are the band's, and give no value. Atoms' charges and spins, lengths and harmonic wavenumbers are r²SCAN's, the last with all but the defect's own atoms held. A free energy adds the ideal gases, those atoms' modes and an O₂'s spin states, less the chosen O's three modes for each O of the film that those atoms include or replace, and no other change in the film's vibrations or edges. To see whether the glass itself had relaxed, each of r²SCAN's forms was undone and relaxed, which can miss a gain. A form one hop away wasn't, and may include one. It's the end of a hop that was recorded, and others may end lower. In, Ga and Zn count as bonded to O, F or N within 2.65, 2.35 and 2.5 Å, and to Cl within 0.35 more. Two anions are bonded within 2.1 Å, or 2.3 with Cl. A metal's count of O leaves out an added O₂. Its bond to O is broken or made if it passes that length by 0.15 Å on both sides. Coordinates are in Å from the middle of the defect's anions, or from the O that has most of a lone hole, as are a form's distances to the chosen site and to other forms. The film's change leaves out any atom that is added or taken out, with its bonds.", "film's_making": "The film is modelled by 8 cubic, periodic and stoichiometric cells of 168 atoms, with no surface and no hydrogen of their own. A learned potential cooled each from a melt, at 3 K/ps from 1,900 to 700 K, at no pressure. r²SCAN relaxed the cells to zero pressure, though a cube keeps a shear stress of about 1 GPa, and aged them: it put a vacancy (neutral, and +2) or a proton at each O, or a hydride beside each metal atom, relaxed, undid that and relaxed again, and kept any form that was over 0.04 eV lower with no O–O or metal–metal bond. A wider search can still find lower ones. A sputtered or ALD film isn't made so, and its structure may differ.", "known_errors": "At 30 sites of ten such defects in three compositions, r²SCAN's search was repeated with up to twice the starts and other random shakes. Of their 55 forms, 51 kept their energy within 0.05 eV. The other four differed by 0.3 to 0.5 eV (20 to 35% of r²SCAN's mean gap), two each way, so a search can miss a lower form. In cells four times as large, relaxed again in r²SCAN at the lower cutoff and with no new search, 55 formation energies moved by 0.13 eV, and 39 levels by 0.12 (root mean squares; both about 9% of that gap). Those of charged added O, of two holes and of two trapped electrons moved by up to 0.5. At the same structures, 16 r²SCAN levels differed in VASP by 0.04 eV, and 47 formation energies by 0.08 (root mean squares; 3 and 6% of that gap).", "lab_check": "No energy or level of this defect in an amorphous film was compared with a measurement, so those and their trends with composition are unchecked. In crystals, the enthalpies of making ZnF₂ and GaF₃ from their metals' oxides and F₂, with O₂ given off, were compared with measured ones, at 298 K and with r²SCAN's harmonic modes. HSE06's were 2.5% off (0.05 eV for each F; a root mean square), within our bar of 0.2 eV, r²SCAN's and DD-PBE0's 3%, and HISS's 6%. HSE06's gap of amorphous InGaZnO₄ is 21% under measured ones, and DD-PBE0's and HISS's are 8 to 9% over.", "cell": {"atoms": "In24 Ga24 Zn24 O96", "side_Å": 12.9, "film's_density_g/cm³": 5.88}, "site": "cell 7, site 114, an O that was chosen at random, apart from its cell's others", "cell's_gap_eV": {"r²SCAN": 1.55, "HSE06": 2.64, "DD-PBE0": 3.58, "HISS": 3.56, "HSE06, relaxed": 2.7}, "calculated_static_permittivity_in_the_correction": 12.8, "charges": [{"charge": "−1", "starting_structures": "45", "it_is": "a fluoride ion", "its_anions": [{"atom": "F", "its_metals_(and_how_many_O_each_has)": "Ga at 2.00 Å (4 O), Zn at 2.13 Å (3 O), In at 2.30 Å (5 O)", "Bader_charge_e": -0.8}], "from_the_chosen_site_Å": 5.19, "film's_change": {"furthest_move": "Zn by 1.41 Å", "move_over_0.5_Å": "4 Zn, 1 In and 2 O", "bonds_broken": "1 In–O and 4 Zn–O", "bonds_made": "1 In–O, 1 Ga–O and 3 Zn–O"}, "atoms_within_3.5_Å_xyz": "F 0.00 0.00 0.00; Ga 1.63 1.10 -0.31; Zn -2.07 0.02 -0.50; In 0.45 -1.42 -1.76; O 2.18 -0.35 -1.31; O -1.20 0.08 -2.35; O 0.69 2.42 -1.18; O -2.10 -1.88 -0.40; O 1.23 -1.45 2.14; O 2.17 1.33 1.42; O -2.67 1.52 0.43; O 0.73 -3.01 -0.40; O -1.29 0.46 2.97; Zn -0.78 2.05 -2.43; Zn -0.98 -3.10 0.63; Zn -0.53 -1.33 3.04", "its_own_atoms'_wavenumbers_cm⁻¹": [374, 280, 237], "formation_energy_eV": {"r²SCAN": -3.45, "HSE06": -3.36, "DD-PBE0": -3.79, "HISS": -3.95, "HSE06, relaxed": -3.37}, "of_which_the_images'_correction_in_r²SCAN_eV": 0.09, "to_add_for_a_free_energy_eV": {"against": "1 bar of F₂"}}], "notes": ["At charge −1, this is the form into which it settled while its hops were searched, 0.37 eV under the first search's lowest in r²SCAN.", "At charge −1, the film doesn't go back once the defect is undone, but in r²SCAN stays 0.07 eV over where it began."], "note_on_the_runs": "A run of rough relaxations has up to four, with the time of all and the steps of the longest.", "run_times": ["rough r²SCAN relaxations of a search, in our DFT code, 14 runs (168 to 169 atoms): 80 to 1,983 s each on 4 vCPUs (AMD EPYC, AMD EPYC 9755, Intel Xeon).", "relaxations with a learned potential, and not DFT (169 atoms): 7 s on one shared H100.", "r²SCAN relaxation and single point, in our DFT code, 5 runs (168 to 169 atoms): 175 to 454 s each on 8 vCPUs (AMD EPYC, AMD EPYC 9755, Intel Xeon).", "single points in HSE06, DD-PBE0, HISS, with the search for lower states, in our DFT code, 2 runs (169 atoms): 50 to 54 s each on one H100.", "HSE06 relaxation and single point, in our DFT code, 2 runs (169 atoms): 25 to 29 s each on one H100.", "r²SCAN force constants by finite differences, in our DFT code, 3 runs (168 to 169 atoms): 211 to 442 s each on 8 vCPUs (AMD EPYC, AMD EPYC 9755, Intel Xeon).", "the molecule F₂ in each method, with its modes, in our DFT code (2 atoms): 213 s on 8 vCPUs (Intel Xeon).", "rough r²SCAN relaxations of a search, in our DFT code (168 atoms): 84 s on 8 vCPUs (AMD EPYC).", "single points in HSE06, DD-PBE0, HISS, with the search for lower states, in our DFT code (168 atoms): 48 s on one H200.", "HSE06 relaxation and single point, in our DFT code (168 atoms): 33 s on one H200.", "single points in r²SCAN, HSE06, DD-PBE0, HISS, with the search for lower states, in our DFT code (168 atoms): 124 s on one H200.", "single points in HSE06, with the search for lower states, in our DFT code (168 atoms): 36 s on one H200."]}